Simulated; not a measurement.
{"formula": "CuHg2GaSe4", "space_group": "I-42m", "property": "Bader charges", "method": {"name": "r²SCAN+rVV10, with Bader's analysis of the density", "program": "our DFT code", "known_error": "In our tests on over 100 crystals, our DFT code's and VASP's mean charges of an element differed by 0.01 e in the median, and by about 0.3 e at most, in perchlorates, where our DFT code's match a calculation with all the electrons."}, "notes": ["A Bader charge is not an oxidation state: in a salt it's usually smaller, and in an alloy it also counts how the atoms share the space.", "Our own script averages the atoms' charges, and gives any maximum of the density on a bond between two like atoms of a non-metal or metalloid to those atoms.", "Electrons between the atoms, as in an electride, count as an atom's unless the density has a maximum there.", "The values leave out spin–orbit coupling.", "The remaining notes are on the crystal's structure and ground state.", "r²SCAN+rVV10 puts Cu's and Ag's filled d levels too high, so such a compound's gap is typically 0.6 to 1.1 eV too narrow, and can close."], "structure": {"cell": {"a": 5.789, "c": 11.952}, "sites": [["Cu", "2a", 0, 0, 0], ["Hg", "4d", 0, 0.5, 0.25], ["Ga", "2b", 0, 0, 0.5], ["Se", "8i", 0.2486, 0.2486, 0.1085]], "relaxed_in": "r²SCAN+rVV10", "starting_structure": "a calculated one, made by putting other elements into a structure from the Materials Project or the Crystallography Open Database and relaxing it with the learned potential PET-OMat"}, "values": {"mean_charges_e": {"Cu": 0.44, "Hg": 0.41, "Ga": 1.06, "Se": -0.58}, "mean_basin_volumes_Å3": {"Cu": 15.6, "Hg": 26.3, "Ga": 15.1, "Se": 29.2}}, "ground_state": {"method": "r²SCAN+rVV10", "program": "our DFT code", "energy_above_hull_meV_per_atom": 24, "magnetic_order": "none"}, "run_times": {"this_property": ["Our DFT code, r²SCAN+rVV10 single point with Bader charges (8 atoms, 432 k-points): 36 s on 4 vCPUs (AMD EPYC)."]}}